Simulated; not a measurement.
{"formula": "KCe2InBr8", "space_group": "P2/m", "property": "refractive index and optical absorption", "method": {"name": "r²SCAN+U by independent particles, moved to HSE06's gap, without excitons, local fields, phonons or spin–orbit coupling", "program": "dft", "known_error": "We have no test on magnets, and in our tests on 54 other crystals with direct gaps over 1.2 eV, it missed the refractive index measured below the gap by 3% on average."}, "notes": ["In a magnet one shift for all transitions is crude, and those within an ion's own shell, which colour many such crystals, are missing. r²SCAN+U misplaces the f levels of Ce, so the transitions from or to them are unreliable.", "Spin–orbit coupling, which is left out, splits a partly filled f shell, and may change the gap and this spectrum markedly.", "The onsets share the error of HSE06's gap. We have no test on such magnets, and in our tests on 44 magnetic insulators of 3d metals HSE06 missed the measured gap by 0.7 eV on average.", "Coordinates of k are in the reciprocal axes of the conventional cell.", "The remaining notes are on the crystal's structure and ground state.", "In our tests on UO₂, CeO₂ and CeF₃, the gap in r²SCAN+U was about 1 to 3 eV too narrow (against the measured gaps in Chen and Kaltsoyannis, J. Phys. Chem. C 126, 11426, 2022; Lukens et al., Chemical Science, 2023; and Itoh et al., Journal of Luminescence, 2009).", "r²SCAN+U can choose the wrong magnetic order, or give one to a crystal that really has none."], "caution": "The crystal's structure or ground state is in some doubt; see the notes after the results.", "values": {"refractive_index_at_long_wavelengths": 1.78, "electronic_permittivity": 3.15, "refractive_index_at_589_nm": 1.82, "refractive_index_at_589_nm_by_polarisation": {"at 39° from a": 1.76, "along b": 1.82, "at 41° from c": 1.88}, "birefringence_at_long_wavelengths": 0.099, "birefringence_at_589_nm": 0.114, "abbe_number": 24, "onset_of_direct_absorption_at_1_per_μm_eV": 3.53, "onset_above_band_gap_eV": 0.17, "onset_of_direct_absorption_at_10_per_μm_eV": 5.14, "direct_absorption_at_589_nm_per_μm": 0, "efficiency_of_an_ideal_solar_cell_0.5_μm_thick_by_direct_absorption_percent": 1.1}, "structure": {"cell": {"a": 7.106, "b": 9.066, "c": 7.423, "beta": 92.43}, "sites": [["K", "1a", 0, 0, 0], ["Ce", "2l", 0.5, 0.2504, 0.5], ["In", "1b", 0, 0.5, 0], ["Br", "2m", 0.2722, 0, 0.635], ["Br", "2n", 0.271, 0.5, 0.6332], ["Br", "4o", 0.2737, 0.2505, 0.1724]], "relaxed_in": "r²SCAN+U (U = 1 eV on Ce)", "starting_structure": "a calculated one from the Alexandria database"}, "ground_state": {"method": "r²SCAN+U", "program": "dft", "energy_above_hull_meV_per_atom": 64, "magnetic_order": "antiferromagnetic", "kind_of_order_is_decided_in_this_method": false}, "notes_on_the_results": {"notes": ["Every transition is moved up by 1.49 eV, which makes the least direct gap 3.40 eV, as in HSE06. The band gap in HSE06 is 3.36 eV, and without phonons nothing is absorbed between the two. The spectrum's run in the DFT code moved the transitions up by 1.31 eV, and our own script moved them from there to HSE06's direct gap, keeping their dipoles and finding the change in ε₁ by the Kramers–Kronig relation.", "The transition across r²SCAN+U's least direct gap, at the zone-boundary point k = (0.5, 0.5, 0), is weak: its Kane energy 2|p|²/m is 0.02 eV, as a mean over polarisations. The first transition at that point whose mean Kane energy is 1 eV or more lies 2.82 eV higher.", "Some polarisation reaches 1 per μm at 3.47 eV, and at 3.56 eV all of them do, a spread of 0.10 eV. The first polarisation lies at 25° from c and the last at 43° from c, 68° apart.", "Up to 10 eV, the mean ε₂, smoothed by 0.1 eV, has 5 peaks, of which the lowest in energy and the most prominent are 0.25 at 3.7 eV, 1.9 at 5.3 eV, 5.1 at 6.9 eV and 3.4 at 9.4 eV.", "The mean indices, the absorption, its onsets and the efficiency are from n and k averaged over the three principal polarisations, whose permittivities are the eigenvalues of the complex tensor. The electronic permittivity is the mean of those eigenvalues in the static limit, and so needn't be the mean index squared.", "The remaining notes are on the crystal's structure and ground state.", "The magnetic order is undecided, since the lowest states are too close to rank with confidence.", "The gap depends on the order: in r²SCAN+U and on the same k-points, another state, with a net moment of 2.0 μB per formula unit, has a gap that is 0.05 eV narrower."]}, "run_times": {"this_property": ["HSE06 single point with band energies, 2 runs (12 atoms, 16 k-points, bands at 4 k-points, spin-polarised): 8.7 to 9.4 min each on 16 vCPUs (Intel Xeon).", "PBEsol+U single point (12 atoms, 8 k-points, spin-polarised): 26 s on 4 vCPUs (Intel Xeon).", "PBEsol+U single point (12 atoms, 8 k-points, spin-polarised): 11 s on 16 vCPUs (Intel Xeon).", "PBEsol+U search for the lowest filling of the orbitals (12 atoms, 8 k-points, spin-polarised, light settings): 75 s on 4 vCPUs (Intel Xeon).", "r²SCAN+U single point with independent-particle optics, 2 runs (12 atoms, 90 k-points, spin-polarised): 1.8 min (1 k-point for the optics, 51 empty bands) and 18 min (104 empty bands, k·p interpolation between the k-points) on 16 vCPUs (Intel Xeon).", "Together these used 10 vCPU-hours.", "Of these, the runs added for a hybrid functional (methods run: HSE06, PBEsol+U) used 5.0 vCPU-hours.", "Of these, the runs added for an absorption spectrum (methods run: r²SCAN+U) used 5.2 vCPU-hours.", "A calculation may also rest on runs that weren't added for it."]}}